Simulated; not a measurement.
{"formula": "Eu3ReO6", "space_group": "P2_1/c", "property": "relaxed structure and formation energy", "method": {"name": "r²SCAN", "program": "dft", "known_error": "On oxides and halides in our tests, it missed measured formation enthalpies by 0.07 eV per atom and volumes by 1% on average. Its competing phases and elements may have used any of our builds. Put on one zero, their energies agreed within 0.13 meV per atom in nine of ten, but about one magnetic run in fifty ended in another state."}, "notes": ["A learned potential took the relaxation's first steps, and DFT finished it. No distortion of lower symmetry was looked for, except any that an order of spins or orbitals brings, so the crystal may be unstable against one.", "The values with spin–orbit coupling rest on a further run, with no atom moved and the spins started along c. All the others leave it out.", "The hull is built from a list of measured and predicted phases of these elements, in the same method. Most of those were relaxed by a learned potential and then loosely by DFT, which in a few left the potential's cell as it was.", "In our tests the cohesive energies of 22 transition metals missed by 0.4 eV per atom on average, and a compound carries its elements' errors in proportion.", "A label such as Eu1 counts that element's sites, in the structure's order.", "The formation energy is relative to distorted bcc Eu (antiferromagnetic in r²SCAN), hcp Re and O₂ molecules.", "Our list of phases has no other structure of this formula, so none was compared.", "r²SCAN can make the volume of a compound of divalent Eu 5% too small.", "The magnetic orders were compared without spin–orbit coupling, which is strong on Re, and can change which is lowest.", "r²SCAN can give a metal moments that are too large, or that the real one lacks, and can choose the wrong order."], "caution": "Some of these results are doubtful; see the notes after them.", "values": {"formation_energy_eV_per_atom": -2.779, "energy_above_hull_meV_per_atom": 25, "cohesive_energy_eV_per_atom": 5.89, "band_gap_eV": 0.0, "states_at_fermi_level_per_eV_per_atom": 0.85, "unenhanced_sommerfeld_coefficient_mJ_per_K2_per_mol_of_atoms": 2.0, "density_g_per_cm3": 8.75, "volume_Å3_per_atom": 14.0, "magnetic_order": "ferromagnetic", "kind_of_order_is_decided_in_this_method": true, "net_moment_μB_per_formula_unit": 22.0, "formation_energy_with_spin_orbit_eV_per_atom": -2.785, "band_gap_with_spin_orbit_eV": 0.0, "states_at_fermi_level_with_spin_orbit_per_eV_per_atom": 0.95, "dimensions_of_bonding": 3, "is_polar": false, "nearest_neighbours_Å": {"Re–O": 1.98, "Eu–O": 2.33}, "neighbours": {"Eu1": "6 O (2 at 2.33 and 4 at 2.36 Å) [EuO₆ octahedron, angles 86 to 94°]", "Eu2": "8 O at 2.41 to 3.03 Å [1 more O at 3.47 Å]", "Re": "6 O (2 at 1.98, 2 at 1.99 and 2 at 2.00 Å) [ReO₆ octahedron]", "O1": "1 Re at 1.98 Å and 4 Eu (3 at 2.33 to 2.65 and 1 at 3.03 Å)", "O2": "1 Re at 2.00 Å and 4 Eu at 2.36 to 2.93 Å", "O3": "1 Re at 1.99 Å and 3 Eu (1 at 2.36, 1 at 2.41 and 1 at 2.50 Å)"}, "shortest_distances_of_other_pairs_Å": {"Eu–Re": 3.32, "Eu–Eu": 3.35}, "lowest_mixture_of_other_formulas": [{"formula": "Eu5Re2O12", "space_group": "C2/m", "share_of_atoms": 0.713, "formation_energy_eV_per_atom": -2.766, "structure_is_by_analogy": true}, {"formula": "Eu3O4", "space_group": "Pnma", "share_of_atoms": 0.263, "formation_energy_eV_per_atom": -3.175, "structure_is_from": "the Materials Project"}, {"formula": "Re", "share_of_atoms": 0.025}], "energy_above_that_mixture_meV_per_atom": 25}, "structure": {"cell": {"a": 5.737, "b": 5.942, "c": 10.105, "beta": 125.63}, "sites": [["Eu", "2a", 0, 0, 0], ["Eu", "4e", 0.2331, 0.0584, 0.7531], ["Re", "2d", 0.5, 0, 0.5], ["O", "4e", 0.163, 0.1827, 0.4404], ["O", "4e", 0.2633, 0.7208, 0.4363], ["O", "4e", 0.3905, 0.0423, 0.275]], "relaxed_in": "r²SCAN", "before_relaxation": {"source": "a calculated one from the Open Quantum Materials Database", "space_group": "P2_1/c", "cell": {"a": 5.575, "b": 5.904, "c": 9.748, "beta": 124.48}, "sites": [["Eu", "2a", 0, 0, 0], ["Eu", "4e", 0.2266, 0.0638, 0.7459], ["Re", "2d", 0.5, 0, 0.5], ["O", "4e", 0.1674, 0.1732, 0.4506], ["O", "4e", 0.2675, 0.7257, 0.4322], ["O", "4e", 0.3896, 0.0477, 0.2755]]}}, "notes_on_the_results": {"notes": ["The states at the Fermi level are averaged over about 0.1 eV. Its bands overlap so little that this average may be what gives it most of them, so they and the Sommerfeld coefficient are only rough.", "Through its 6 O, Eu1 shares faces with 2 Eu, edges with 4 Eu, and corners with 2 Eu (Eu–O–Eu 111°) and 6 Re. Through its 8 O, Eu2 shares faces with 1 Eu and 1 Re, edges with 6 Eu and 2 Re, and corners with 7 Eu and 1 Re. Through its 6 O, Re shares faces with 2 Eu, edges with 4 Eu, and corners with 8 Eu.", "The relaxed crystal is itself among the listed phases, one built by analogy with a form of Ca₃ReO₆.", "Its Eu has a moment of about 6 μB, which marks it as trivalent, or nearly so. The real trivalent ion has no moment in its ground state, since its orbital moment, which is left out here, cancels its spin. r²SCAN also puts its one empty majority-spin 4f level at or just above the Fermi level, which closes any real gap or makes it far too narrow.", "It has no gap, as the valence and conduction bands overlap, by at least 0.07 eV. r²SCAN puts europium's filled 4f states too high, which often closes a gap, and then makes its magnetic order unreliable. In that functional the crystal's electrons nearly fill whole bands, so the real one may well be a semiconductor."]}, "run_times": {"relaxation_and_ground_state": ["The learned potential PET-OMat, first guess at the structure, which DFT may not use (20 atoms): 13 s on 4 vCPUs (Intel Xeon).", "r²SCAN single point (20 atoms, 36 k-points, spin-polarised): 31 s on 4 vCPUs (Intel Xeon).", "r²SCAN single point, 18 runs (spin-polarised): from 7 s (20 atoms, 72 k-points, light settings) to 2.7 min (40 atoms, 168 k-points) on 16 vCPUs, summing to 9.2 min.", "r²SCAN relaxation, 3 runs (spin-polarised): from 53 s (20 atoms, 150 k-points, 7 steps) to 98 s (20 atoms, 150 k-points, 6 steps) on 16 vCPUs, summing to 3.6 min.", "r²SCAN single point with band energies, 3 runs (20 atoms, 336 k-points, spin-polarised): from 32 s (bands at 30 k-points) to 94 s (bands at 256 k-points) on 16 vCPUs, summing to 3.4 min.", "r²SCAN single point with density of states (20 atoms, 80 k-points, 640-point k-mesh for the density of states, spin-polarised): 42 s on 16 vCPUs (Intel Xeon).", "r²SCAN+SOC single point with density of states (20 atoms, 80 k-points, 640-point k-mesh for the density of states): 95 s on 16 vCPUs (AMD EPYC).", "Together these used 5.0 vCPU-hours."]}}